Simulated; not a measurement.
{"step": "MoO2Cl2* + Zn* → MoO2Cl* + ZnCl*", "covered_by": "Zn*, 16 in the cell, or 14.3 a nm²", "face": "Mo(110)", "about": "Part of a network of reactions for the thermal atomic layer deposition of Mo on itself. The slab was cut from the crystal at rev-vdW-DF2's lattice (a = 3.149 Å), and is 6.7 Å thick, with its lowest 50% of atoms held. In rev-vdW-DF2's tests of this slab with Cl, CO and an adatom, a finer k-mesh than the energies' moved an energy of adsorption by up to 0.03 eV (1.5%), a wider cell (where the site was the same) by 0.02 eV (0.8%), and more held layers by 0.02 eV (0.9%), where the percentages are of those energies' mean size. ", "method": "Plane-wave PAW DFT in our DFT code. rev-vdW-DF2 made the structures and vibrations, from starts that learned potentials proposed, and r²SCAN+rVV10, optB88-vdW and RPBE are single points on those structures. optB88-vdW is close kin to rev-vdW-DF2, so their agreement shows little. RPBE has no dispersion, so it binds large fragments too weakly, to the slab and to each other. A star marks what is adsorbed. Energies are electronic, with no zero-point energy unless they say so. PET-MAD ran with D3 dispersion. The slab is Mo64, with its lowest 32 atoms held, in a cell of 1.12 nm² by 25 Å, with a dipole correction. Its k-mesh is 2×2 shifted for structures and 3×3 for energies, which are extrapolated from a Gaussian smearing of 0.2 eV. Each energy had a search for lower electronic states. rev-vdW-DF2's also tested for a magnet, and the other methods have spin only where it found one. In a bond or a structure the slab's atoms are marked (s) and the layer's (l), and z is from the slab's highest atom under the layer alone. Atoms count as bonded within 1.22 times the sum of their covalent radii plus 0.1 Å, and hollows of different stacking aren't told apart. Wavenumbers are with the slab held still, so by the reduced mass the stretch of a bond to one of its atoms is too low, by up to about half where that atom is much the lighter. The layer is held still too, so the stretch of a heavy atom's bond to one of its light atoms can be several times too low. The layer serves as the surface. Its atoms stay near their places in the lowest arrangement found in which all touch the slab, and none of the slab's moves by over about 1.8 Å. Each energy is taken against that layer alone. Whatever the equation names is added to the whole layer. Whether such a layer would form, or last at a process's temperature, isn't tested here. Each reactant and product is at its lowest found, in a cell of its own with the whole layer.", "the_layer_alone_in_rev-vdW-DF2": {"copies_by_their_bonds": {"Zn to 4 Mo": 16}, "contacts_of_bonding_length_between_copies": {"Zn–Zn": 32}}, "search": "The learned potential PET-MAD began 18 scans and 40 guesses with the bonds half made, and refined the lowest. DFT tried 3 of its lowest paths, and a lower one may exist. Moves between sites are taken to be faster than the step.", "known_errors": ["Against 15 barriers of small molecules on Ru, Rh, Ir and NiAl, derived from measurements (three are those of functionals that match molecular beams, one of them RPBE), the mean absolute error was 0.41 eV (46% of the mean size) in rev-vdW-DF2, 0.50 (55%) in r²SCAN+rVV10, 0.35 (39%) in optB88-vdW and 0.16 (18%) in RPBE. On average rev-vdW-DF2 put the 7 from the gas 0.56 eV (77%) too low, the 5 splittings on the surface 0.29 eV (31%) too low and the 3 recombinations 0.28 eV (22%) too high. In rev-vdW-DF2, 29 differences between them of over 0.2 eV (0.87 on average) were 58% off, and 86% had the right sign. So rev-vdW-DF2 missed our pass mark (0.2 eV and 25%, with differences under 50% off and 85% right in sign). RPBE met it. Trends between faces are barely tested. No measured case had a halogen, a precursor or a large ligand, or was on Mo or a silicide.", "In all 26 whole reactions that were checked against tabulated enthalpies (of metal halides, carbonyls and RuO₄), all four methods put the way from the gaseous precursor to the film too far uphill, by a mean 1.6 to 1.9 eV a molecule (47% to 57% of the mean size). Their spread doesn't show this error, and how it's shared among the steps is unknown.", "That check is of clean faces. Among spectators only two values were checked, water's binding among O on Ru and CO's barrier to burning among O on Rh (with 0.44 of a layer, against the measured 0.5), and the mean absolute error was 0.18 eV (20% of the mean size) in rev-vdW-DF2, 0.33 (37%) in r²SCAN+rVV10, 0.18 (21%) in optB88-vdW and 0.27 (30%) in RPBE. These are too few for a pass.", "A lower arrangement may exist. A fragment that is no step's reactant has seldom had such a start.", "Of 161 random states and tops on covered faces, a search twice as long from another seed found one lower by over 0.1 eV for 29 (18%), by 1.12 eV at most, and only a higher one for 25. It found one for 1 of the 2 that had none.", "In 14 random cases with no spin in the narrower cells, VASP's r²SCAN+rVV10 gave the saddles' heights over their two ends within 0.008 eV of this program's on average (1.0% of their mean size), and 0.04 eV at worst."], "outcome": "The top is a saddle that was converged on DFT's forces, with a negative curvature along its mode. DFT relaxations from its two sides gave the structures before and after it. Those could stop at 0.05 eV/Å, so either may be a shelf and no true minimum. It's the highest point of a path of several stages, not all of which DFT followed.", "top_above_the_reactants_eV": {"covered": {"rev-vdW-DF2": 0.09, "r²SCAN+rVV10": -0.14, "optB88-vdW": 0.08, "RPBE": 0.11, "range": "0.25 eV, 238% of their mean size (0.23 eV without RPBE)"}}, "rates": {"about": "By transition-state theory, at kT/h over the highest in free energy of the top and the two sides, with no tunnelling, diffusion or count of equivalent paths. Where two fragments meet, a constant is per site, and is to be multiplied by both coverages. The adsorbate's atoms vibrate harmonically on a rigid slab, with imaginary modes and those under 50 cm⁻¹ raised to that, which understates the entropy of what is loosely bound. They leave out the layer's own vibrations and the entropy of its arrangements. The products apart have no energy here, so no rise to them is counted.", "°C": [200, 300, 400], "forward": {"rev-vdW-DF2_zero_point_change_to_the_top_eV": -0.01, "rev-vdW-DF2_prefactor_over_the_top_at_300_°C_per_s": "1.5e+12", "log10_rate_constant_per_s": {"rev-vdW-DF2": [11.3, 11.5, 11.6], "r²SCAN+rVV10": [13.0, 13.1, 13.1], "optB88-vdW": [11.4, 11.5, 11.6], "RPBE": [11.1, 11.3, 11.4], "range": [1.9, 1.8, 1.7], "range_without_RPBE": [1.7, 1.6, 1.5]}}}, "in_rev-vdW-DF2": {"apart": {"MoO2Cl2*": "Mo to 2 Zn; Cl to 2 Zn; O to 1 Zn (×2)", "Zn*": "Zn to 4 Zn"}, "along_the_path": {"before": {"eV_against_the_top_on_the_structures_mesh": -0.11, "parting_Mo1–Cl2_Å": 2.5, "forming_Cl2–Zn6_Å": 2.42, "bonded": "Mo to 2 Zn; Cl to 1 Zn; O to 1 Zn; Zn to 3 Zn"}, "top": {"eV_against_the_top_on_the_structures_mesh": 0.0, "parting_Mo1–Cl2_Å": 2.94, "forming_Cl2–Zn6_Å": 2.44, "bonded": "Mo to 3 Zn; Cl to 1 Zn (×2); O to 1 Zn; Zn to 2 Zn"}, "after": {"eV_against_the_top_on_the_structures_mesh": -0.18, "parting_Mo1–Cl2_Å": 4.06, "forming_Cl2–Zn6_Å": 2.36, "bonded": "Mo to 2 Zn; Cl to 1 Zn (×2); O to 1 Zn; Zn to 2 Zn"}}, "at_the_top": {"bonds_to_the_slab_Å": {"Mo1–Zn(l)": [2.69, 3.0, 3.13], "Cl2–Zn(l)": [2.53], "Cl3–Zn(l)": [2.54], "O5–Zn(l)": [2.04], "Zn6–Zn(l)": [2.39, 2.93]}, "own_bonds_Å": {"Mo1–Cl2": 2.94, "Mo1–Cl3": 2.43, "Mo1–O4": 1.68, "Mo1–O5": 1.88, "Cl2–Zn6": 2.44, "O5–Zn6": 2.07}, "bader_charge_e": -0.9, "bader_charges_e": {"Mo1": 1.67, "Cl2": -0.61, "Cl3": -0.59, "O4": -0.76, "O5": -1.09, "Zn6": 0.47}, "work_function_eV": {"the_layer_alone": 4.59, "with_it": 4.94}, "moment_of_the_cell_μB": 0.82, "wavenumbers_cm-1": "51i 31 37 55 79 95 120 125 133 156 169 187 223 271 299 348 584 975", "structure_Å": "Mo1 0.00 0.00 4.61; Cl2 -2.15 2.00 4.74; Cl3 1.15 2.14 4.59; O4 1.00 -0.92 5.60; O5 -1.61 -0.88 4.22; Zn6 -3.48 0.01 4.25; Zn(l) 0.38 1.93 2.18; Zn(l) 1.13 -0.68 2.28; Zn(l) -1.56 -0.80 2.19; Zn(l) -2.39 2.00 2.22; Zn(l) -4.51 -0.75 2.23"}}, "notes": ["The equation's Zn* is a further atom on the whole layer, which is often bound more weakly than the layer's own, and its coverage isn't the layer's. Handing the same piece to the layer's own atoms is another step, the plain splitting.", "The clean face's top is no saddle.", "Where a top lies below the reactants or the products, the barrier is only the rise to the higher of those."], "doubts": ["Some of these results are doubtful; see the notes after them."], "notes_on_the_results": {"doubts": ["On PET-MAD 51 of 64 starts of MoO2Cl2* on the clean face broke up, so it may split as it lands. Its state is only the lowest that stayed whole.", "The new bond has already formed in the minimum before this top. DFT didn't follow the way there, so the barrier may be too low."]}, "run_times": ["a search for a fragment's layers with the learned potential PET-MAD (89 atoms): 1,170 s on 16 vCPUs (AMD EPYC).", "anneals by molecular dynamics, and relaxations with a learned potential, and not DFT (80 atoms): 114 s on one shared H100.", "relaxations with a learned potential, and not DFT (80 atoms): 1 s on one shared H100.", "rev-vdW-DF2 relaxation of a slab in our DFT code, 2 runs (80 atoms): 41 to 50 s each on 16 vCPUs (AMD EPYC).", "rev-vdW-DF2 single point on a slab in our DFT code, with a search for lower electronic states, 4 runs (80 to 86 atoms): 25 to 640 s each on 16 vCPUs (AMD EPYC, Intel Xeon).", "a search for a fragment's poses with the learned potential PET-MAD (85 atoms): 718 s on 16 vCPUs (Intel Xeon).", "a search for a step's saddles with the learned potential PET-MAD (86 atoms): 1,052 s on 16 vCPUs (Intel Xeon).", "rev-vdW-DF2 search for a saddle and its ends in our DFT code, with the learned potential PET-MAD choosing the steps (86 atoms): 8,025 s on 16 vCPUs (AMD EPYC).", "r²SCAN+rVV10 single point on a slab in our DFT code, with a search for lower electronic states, 2 runs (80 to 86 atoms): 216 to 1,630 s each on 16 vCPUs (AMD EPYC, Intel Xeon).", "optB88-vdW single point on a slab in our DFT code, with a search for lower electronic states, 2 runs (80 to 86 atoms): 76 to 761 s each on 16 vCPUs (AMD EPYC, Intel Xeon).", "RPBE single point on a slab in our DFT code, with a search for lower electronic states, 2 runs (80 to 86 atoms): 56 to 261 s each on 16 vCPUs (AMD EPYC).", "rev-vdW-DF2 force constants of an adsorbate by finite differences in our DFT code (86 atoms): 1,633 s on 16 vCPUs (Intel Xeon)."]}